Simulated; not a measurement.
{"formula": "Sc2Co3Ru", "space_group": "R-3m", "property": "electric field gradients and quadrupole couplings", "method": {"name": "r²SCAN", "program": "dft", "known_error": "In our tests on 74 crystals, none a known magnet or with a U, 83 quadrupole couplings lay typically 10% from the measured ones, but small ones can be far off, and in four salts with nearly degenerate d orbitals Fe's Mössbauer splittings were mostly 1.6 to 3 times too large."}, "notes": ["The gradients are for atoms at rest. Vzz is the tensor's principal value of largest size. A coupling is the size of eQVzz/h, for the isotope's tabulated quadrupole moment Q (Stone, IAEA, INDC(NDS)-0833, 2021).", "The gradients are those of the magnetic state, whose order, uneven filling of the orbitals or slight distortion can give a site a gradient or an asymmetry that the structure's symmetry forbids. Where it makes a site's atoms differ, the largest is given. An NQR line leaves out the hyperfine field of that order, which would split it.", "The remaining notes are on the crystal's structure and ground state.", "r²SCAN puts the magnetic metals Cr, Fe and Co too low in energy beside many of their compounds, so one that has been made can seem unstable, most of all where that element is among its competing phases.", "r²SCAN can give a metal moments that are too large, or that the real one lacks, and can choose the wrong order."], "caution": "Some of these results are doubtful; see the notes after them.", "structure": {"cell": {"a": 4.95, "c": 12.298}, "sites": [["Sc", "6c", 0, 0, 0.3748], ["Co", "9d", 0.5, 0, 0.5], ["Ru", "3a", 0, 0, 0]], "relaxed_in": "r²SCAN", "starting_structure": "a calculated one from the Alexandria database"}, "values": {"sites": {"Sc": {"Vzz_1e21_V_per_m2": 0.84, "asymmetry": 0.0, "Vzz_axis": "along c (towards a neighbouring Sc)", "isotope": "45Sc", "quadrupole_coupling_size_MHz": 4.45, "highest_NQR_line_MHz": 0.954}, "Co": {"Vzz_1e21_V_per_m2": -4.71, "asymmetry": 0.23, "isotope": "59Co", "quadrupole_coupling_size_MHz": 47.8, "highest_NQR_line_MHz": 10.2}, "Ru": {"Vzz_1e21_V_per_m2": -5.95, "asymmetry": 0.0, "isotope": "101Ru", "quadrupole_coupling_size_MHz": 66.2, "highest_NQR_line_MHz": 19.8}}}, "ground_state": {"method": "r²SCAN", "program": "dft", "energy_above_hull_meV_per_atom": 3, "magnetic_order": "ferromagnetic"}, "notes_on_the_results": {"notes": ["At Co and Ru, a coarser mesh of k-points may change the gradient by up to a quarter, or by 0.04 × 10²¹ V/m² where it is small.", "The remaining notes are on the crystal's structure and ground state.", "The search of magnetic orders also led to another form, with space group C2/m and 14.52 Å³ per atom, which is 4 meV per atom lower.", "The ground state leaves out spin–orbit coupling, which is strong on Ru, and can change or remove the moments, and with them the order and any gap."]}, "run_times": {"this_property": ["r²SCAN single point with electric field gradients, 2 runs (6 atoms, spin-polarised): 36 s (13×13×13 k-mesh) and 57 s (17×17×17 k-mesh) on 16 vCPUs."]}}